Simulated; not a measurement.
{"formula": "CsScP2Se4S3", "space_group": "C2", "property": "orbital make-up of the electronic states", "method": {"name": "r²SCAN+rVV10, with Löwdin's projections of the states", "program": "our DFT code", "known_error": "In our tests on 61 crystals, our DFT code and VASP agreed within 0.05 eV on a centre and 1 point on a share nine times in ten, but another choice of orbitals often changes a share by 10 to 60% of itself, and typically moves a centre by 0.1 eV, or by 0.3 for an early metal's d and 0.7 for a metal's p."}, "notes": ["Our DFT code projects the states on free atoms' orbitals, made orthogonal by Löwdin's method, and our own script averages over energy, so counts and shares are approximate.", "A shell's centre is the mean energy of the middle 80% of its filled states, over all its element's atoms, and its marks are the means around their 10% and 90% points. Its count includes its share of the bonds, so a formally empty shell has one too.", "Energies are from the valence-band top, and states are counted down to −17 eV. A shell may have gaps between its marks, so its centre is a mean and needn't be a level. Weight in a distant band can pull a mark far out, and the centre too.", "The shares of the highest filled and the lowest empty state are means over any states that are degenerate with them. Those within 0.3 eV can differ, since a flatter band nearby can outweigh that state.", "The rest of the states lies in shells that aren't named, such as most elements' outer s, or in no orbital, as between the atoms. Most metals' empty p shells aren't projected on, so their neighbours' counts and shares take in part of that weight.", "The empty d shell of Cs isn't projected on, so the other atoms' shares take in part of that weight.", "The d shell of Sc is wide enough to take in part of the neighbours' states, so its weight in the filled states can be too high.", "These states are calculated without spin–orbit coupling, which would split Cs 5p and Se 4p.", "The remaining notes are on the crystal's structure and ground state.", "The gap in r²SCAN+rVV10 is typically 20 to 30% too narrow, by our tests."], "values": {"filled_shells": {"Cs 5p": {"electrons_per_atom": 6.0, "centre_eV": -7.49, "lower_mark_eV": -7.7, "upper_mark_eV": -7.2}, "Sc 3d": {"electrons_per_atom": 1.6, "centre_eV": -2.07, "lower_mark_eV": null, "upper_mark_eV": -0.5}, "P 3p": {"electrons_per_atom": 2.9, "centre_eV": null, "lower_mark_eV": null, "upper_mark_eV": -3.7}, "Se 4p": {"electrons_per_atom": 4.5, "centre_eV": -1.82, "lower_mark_eV": -5.2, "upper_mark_eV": -0.3}, "S 3p": {"electrons_per_atom": 4.6, "centre_eV": -2.61, "lower_mark_eV": -6.5, "upper_mark_eV": -0.6}}, "shares_within_0.3_eV_of_the_valence_band_top_percent": {"Se 4p": 76, "S 3p": 18, "Sc 3d": 3, "P 3p": 1, "the rest": 3}, "shares_within_0.3_eV_of_the_conduction_band_bottom_percent": {"Sc 3d": 42, "Se 4p": 18, "S 3p": 12, "P 3p": 2, "the rest": 26}, "shares_of_the_highest_filled_state_percent": {"Se 4p": 82, "S 3p": 10, "Sc 3d": 6, "the rest": 2}, "shares_of_the_lowest_empty_state_percent": {"Sc 3d": 39, "Se 4p": 16, "S 3p": 12, "P 3p": 2, "the rest": 30}}, "structure": {"cell": {"a": 9.029, "b": 10.075, "c": 6.777, "beta": 100.34}, "sites": [["Cs", "2a", 0, 0, 0], ["Sc", "2b", 0, 0.5911, 0.5], ["P", "4c", 0.1916, 0.244, 0.5836], ["Se", "4c", 0.1583, 0.6206, 0.203], ["Se", "4c", 0.208, 0.7679, 0.6833], ["S", "2b", 0, 0.1156, 0.5], ["S", "4c", 0.1345, 0.4048, 0.7312]], "relaxed_in": "r²SCAN+rVV10", "starting_structure": "a calculated one from the Open Quantum Materials Database"}, "ground_state": {"method": "r²SCAN+rVV10", "program": "our DFT code", "energy_above_hull_meV_per_atom": 5, "magnetic_order": "none"}, "notes_on_the_results": {"notes": ["Part of P 3p lies far down, among the s bands, which pull its lower mark down to −12.9 eV, and can pull its centre too, which comes out at −7.01 eV, so neither is given as a value.", "Part of Sc 3d lies far down, among the s bands, which pull its lower mark down to −8.7 eV, so that isn't given as a value.", "The highest energy at which Cs 5p holds most of the states is −7.27 eV, and the next band begins 1.55 eV above that."]}, "run_times": {"this_property": ["Our DFT code, r²SCAN+rVV10 single point with density of states (11 atoms, 4×4×4 k-mesh, 9×9×9 k-mesh for the density of states): 64 s on 16 vCPUs (Intel Xeon)."]}}